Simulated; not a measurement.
{"material": "amorphous SiO₂/largely crystalline HfO₂ with an oxide layer of 75% Mg and 25% Sc", "family": "dipole layers between amorphous silica and largely crystalline hafnia", "design": {"dopant": "Mg", "codopant": "Sc", "share": 25}, "added_cations_1e14_per_cm2": {"Mg": 5.44, "Sc": 1.81}, "method": "Learned potentials made this structure. NEP89 quenched the two films, and PET-MAD relaxed them, and then, with every mass set to 25 u, melted the middle of the stack at 5000 K, held it at 3200 K for 4.5 ps, cooled it to 1400 K in 9 ps and then to 100 K, and relaxed it. r²SCAN in our DFT code at 500 eV (PAW, Γ point, dipole correction) then relaxed it for up to 12 steps, towards 0.12 eV/Å. Atoms tagged 0 stayed where the potentials put them, and those tagged 2 moved as one body. The undoped stacks' and crystalline oxides' values were calculated beforehand in our DFT code, with the same PAW files. A threshold shift is the vacuum step of a blank, which is the same stack with a layer of HfO₂, less this stack's.", "check_against_measurements": {"summary": "This method missed its check against measured shifts twice. At first, against the stack with no layer, only three of La, Al, Y, Mg and Sc had the right sign, where four were asked. The blank was brought in after that, and Ti, Ta, Sr and three lanthanides were tried, the last with Y standing in for them in the melt. Differences between layers were then 0.32 V off (root mean square), where 0.25 was allowed and predicting no change gives 0.44. Against the blank, ten of the 11 shifts were too negative, and two of the three measured as positive weren't reproduced. The most negative shift was about twice the largest reported for it, and for the four new elements with negative measured shifts, differences were no better than predicting none. So the check supports a large change's direction, and not its size. Most measured doses are unknown, and two values are inferred from abstracts. The other elements, and the gap, thickness and energy, are unchecked.", "properties": {"threshold shift": {"bar": "missed, with differences between layers 0.32 V off, where 0.25 was allowed and predicting no change gives 0.44, and two of three measured positive shifts not reproduced", "least_change_taken_as_resolved": "0.75 V"}}}, "limits": "There is no silicon channel, gate metal or fixed charge, and the layer was put at the interface by hand. The potentials have no explicit long-range electrostatics. PET-MAD's energies favour large dipoles more than r²SCAN's do, so it probably exaggerates differences between layers. The slab's free faces can set its gap. The melt's height is fixed by an assumed volume for each oxide, which the added thickness mostly repeats.", "zero_of_the_shifts": "The blank only adds HfO₂ to HfO₂, which should shift nothing, yet its vacuum step lies 0.26 ± 0.05 V from that of the stack with no layer, for an unknown cause. So the zero of these shifts is unsure by about that much, and those from the blank were mostly more negative than the measured ones.", "cells": 128, "threshold_shift_V": {"mean": -0.385, "standard_error": 0.079}, "added_thickness_angstrom": {"mean": 1.621, "standard_error": 0.024}, "slab_gap_r2SCAN_plus_HSE06_opening_eV": {"mean": 4.913, "standard_error": 0.054}, "energy_per_cation_from_crystalline_oxide_eV": {"mean": 0.106, "standard_error": 0.031}, "single_cells_shifts_V": [-0.45, -0.21, -1.71, -1.82, -0.09, 0.63, -1.08, -0.83, -0.19, 0.48, -0.97, -0.7, -1.71, -1.01, 0.47, -0.09, -1.04, -0.1, 0.79, 0.82, -2.13, 0.56, 1.12, 0.83, -1.21, 0.25, -1.36, -0.21, -1.04, -0.03, -0.05, -0.54, -0.74, -1.41, 0.3, 0.48, -0.96, -0.26, 0.76, -1.59, 2.05, 0.02, -0.52, -0.11, -1.6, 0.98, -0.48, 0.41, 0.08, -2.46, -0.17, -1.01, -0.41, 0.22, 0.4, -1.14, 0.0, -2.07, -0.92, -1.49, 0.76, -1.47, 1.01, -0.07, -1.0, -1.94, 0.38, -0.15, -0.88, -2.19, 0.68, 1.59, -0.54, 0.21, 0.37, -1.09, -0.48, -0.74, -1.55, -0.09, 0.08, -0.81, -0.75, -0.65, -0.61, -1.75, -0.3, -0.43, -1.53, -0.22, -1.53, -0.41, 0.64, -0.77, -0.44, 0.7, 1.14, -0.57, -1.08, -0.5, -1.36, -1.0, 0.3, -0.63, 0.86, 0.39, -0.59, -2.2, 1.21, -0.99, -1.27, -1.01, 0.56, -0.05, 0.48, -0.5, -0.95, -0.02, -0.37, 0.31, -0.75, 0.49, 0.9, -0.41, -0.75, -0.14, 1.05, -1.58], "report": "Means over 128 cells, each ± its standard error. Of its oxygens, 56% also bind Si and 57% Hf. Its depths have a standard deviation of 2.1 Å.\nSc: effective coordination number 4.7, with Sc–O bonds of 2.07 Å. Of its oxygens, 46% also bind Si and 59% Hf. Its depths have a standard deviation of 1.7 Å.\nAgainst the stack with no layer, Si–O–Si bridges change by −3.5 ± 0.2 a cell, and oxygens on just one Si by +7.0 ± 0.4. Against the blank, whose HfO₂ itself opens about two bridges, they change by −1.4 ± 0.2 and +2.9 ± 0.4.\nThickness added to the stack with no layer: +1.62 ± 0.02 Å. The melt was held 1.69 Å taller, by an assumed 23.2 Å³ for each added cation with its oxygen, so this thickness mostly repeats an input.\nGap of the whole slab: 4.91 ± 0.05 eV, against 5.09 in the blank. It is r²SCAN's mean of 3.88 eV, plus the 1.04 eV that HSE06 adds in 4 of the cells.\nIn r²SCAN the highest filled state lies 94% on O, with 25% in the two unmelted outer layers. In r²SCAN the lowest empty state lies 44% on O, 42% on Hf, 6% on Sc, with 61% in the two unmelted outer layers. A state's shares are as our DFT code divides it among the atoms, and another division would give other shares.\nEnergy to take in a cation from MgO (space group 225, relaxed in r²SCAN in VASP) and Sc₂O₃ (space group 206, relaxed in r²SCAN in VASP): +0.11 ± 0.03 eV. It includes what the fast quench leaves in the glass.\nr²SCAN's root mean square force on the melted atoms was 0.18 eV/Å before it relaxed them. The largest force left in a cell has a median of 0.10 eV/Å, and is at most 6.33.", "run_times": ["melt and quench of 2 cells with the learned potential PET-MAD, 64 runs (161 atoms): 1,972 to 5,791 s each on 4 vCPUs (AMD EPYC, Intel Xeon).", "r²SCAN relaxation in our DFT code, 128 runs (161 atoms): 85 to 767 s each on 16 vCPUs (AMD EPYC, Intel Xeon).", "HSE06 single point in our DFT code, 4 runs (161 atoms): 411 to 1,130 s each on 16 vCPUs (AMD EPYC, Intel Xeon)."]}